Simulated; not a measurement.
{"series": "Capture at the levels of v_N–H_i in β-Si₃N₄", "what_changes": "the charge", "about": "These values are gathered from the members' own records, and the series may have further members that aren't given here. A pair of members is compared in the methods that have both. The methods disagree on it if two put it in opposite orders, each by more than any stated margin, and it's otherwise too close to tell if one is within that margin. Signs are counted likewise. A percentage is null where the mean size is within the margin. Agreement between methods doesn't show that they're right.", "quantities": [{"quantity": "the level above the valence band, in eV", "methods_and_checks": ["DFT, in supercells of 120 to 224 sites, with the screened hybrid HSE06, r²SCAN with 1/ε∞ of exact exchange (DD-r²SCAN), the middle-range hybrid HISS and plain r²SCAN. Each has its own band edges and its own curves, along the line between the two charges' minima. A small v is a vacancy. HSE06's levels passed their lab check, missing 55 measured ones, mostly in Si, Ge and GaN, by 0.13 eV on average (10% of the gap), while HISS's and r²SCAN's failed it. HSE06's differences within a host missed by 0.14 eV, nearly their own mean size, its only three in oxides were about 0.4 eV too shallow, and no gate oxide or silicon nitride was checked."], "members": [{"member": "(+2/+1)", "note": "It lies on site 1 of N's 2 kinds (3 Si at a mean 1.73 Å in the crystal). +1 is never the stable charge. Its own record has further notes.", "HSE06": 2.28, "DD-r²SCAN": 2.81, "r²SCAN": 1.61}, {"member": "(-2/-3)", "note": "It lies on site 2 of N's 2 kinds (3 Si at a mean 1.74 Å in the crystal).", "HSE06": 5.65, "DD-r²SCAN": 6.23, "HISS": 6.33, "r²SCAN": 4.94}], "agreement": {"margin": 0.03, "all methods": {"on_each_member's_sign": {"agree": 2, "disagree": 0}, "on_each_pair's_order": {"agree": 1, "disagree": 0}}, "DD-r²SCAN against HSE06": {"on_each_member's_sign": {"agree": 2, "disagree": 0}, "on_each_pair's_order": {"agree": 1, "disagree": 0}, "mean_difference": 0.555, "mean_absolute_difference_as_percent_of_the_mean_size": 14.0, "mean_absolute_difference_in_changes_between_members_as_percent_of_their_mean_size": 1.5}, "r²SCAN against HSE06": {"on_each_member's_sign": {"agree": 2, "disagree": 0}, "on_each_pair's_order": {"agree": 1, "disagree": 0}, "mean_difference": -0.69, "mean_absolute_difference_as_percent_of_the_mean_size": 17.4, "mean_absolute_difference_in_changes_between_members_as_percent_of_their_mean_size": 1.2}}}, {"quantity": "the mean of the two charges' relaxation energies, in eV", "methods_and_checks": ["DFT, in supercells of 120 to 224 sites, with the screened hybrid HSE06, r²SCAN with 1/ε∞ of exact exchange (DD-r²SCAN), the middle-range hybrid HISS and plain r²SCAN. Each has its own band edges and its own curves, along the line between the two charges' minima. A small v is a vacancy. These missed their lab check: 20 in HSE06, mostly in GaN, were too large by 0.17 eV on average (53% of their mean), as an offset and not a factor, though changes within a host were good to 28%."], "members": [{"member": "(+2/+1)", "note": "It lies on site 1 of N's 2 kinds (3 Si at a mean 1.73 Å in the crystal). +1 is never the stable charge. Its own record has further notes.", "HSE06": 1.37, "DD-r²SCAN": 1.41, "r²SCAN": 1.32}, {"member": "(-2/-3)", "note": "It lies on site 2 of N's 2 kinds (3 Si at a mean 1.74 Å in the crystal).", "HSE06": 1.05, "DD-r²SCAN": 1.11, "HISS": 1.13, "r²SCAN": 1.01}], "agreement": {"margin": 0.03, "all methods": {"on_each_member's_sign": {"agree": 2, "disagree": 0}, "on_each_pair's_order": {"agree": 1, "disagree": 0}}, "DD-r²SCAN against HSE06": {"on_each_member's_sign": {"agree": 2, "disagree": 0}, "on_each_pair's_order": {"agree": 1, "disagree": 0}, "mean_difference": 0.05, "mean_absolute_difference_as_percent_of_the_mean_size": 4.1, "mean_absolute_difference_in_changes_between_members_as_percent_of_their_mean_size": 6.3}, "r²SCAN against HSE06": {"on_each_member's_sign": {"agree": 2, "disagree": 0}, "on_each_pair's_order": {"agree": 1, "disagree": 0}, "mean_difference": -0.045, "mean_absolute_difference_as_percent_of_the_mean_size": 3.7, "mean_absolute_difference_in_changes_between_members_as_percent_of_their_mean_size": 3.1}}}]}